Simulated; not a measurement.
{"formula": "Sr2LaMg", "space_group": "P4mm", "property": "magnetic moments under pressure", "method": {"name": "r²SCAN, from cells of slightly less and more volume with the shape and atoms relaxed, at 0 K", "program": "dft", "known_error": "In our tests of r²SCAN on three strongly magnetic metals, the net moment's fall with pressure was within 12% of the measured one in two of them, but three times too small in YFe₂, and in 29 crystals whose d ln m/d ln V was 1 or more, another meta-GGA found no magnetic order in half, and typically differed by a factor of two in the rest."}, "notes": ["The remaining notes are on the crystal's structure and ground state.", "r²SCAN can give a metal moments that are too large, or that the real one lacks, and can choose the wrong order."], "values": {"log_moment_slope_with_log_volume": 0.23, "hydrostatic_bulk_modulus_GPa": 18.0}, "structure": {"cell": {"a": 4.122, "c": 10.166}, "sites": [["Sr", "1a", 0, 0, 0], ["Sr", "1b", 0.5, 0.5, 0.3292], ["La", "1a", 0, 0, 0.6093], ["Mg", "1b", 0.5, 0.5, 0.7855]], "relaxed_in": "r²SCAN", "starting_structure": "a calculated one from the Alexandria database"}, "ground_state": {"method": "r²SCAN", "program": "dft", "energy_above_hull_meV_per_atom": 62, "magnetic_order": "ferromagnetic"}, "notes_on_the_results": {"notes": ["With 2% less and more volume (steps of 0.02 in ln V), and the shape and atoms relaxed, in the same magnetic order, the pressure changes by +0.37 and −0.35 GPa, which is a bulk modulus of 18.0 GPa. Each 1% of volume changes a by 0.29% and c by 0.42%.", "The integral of the spin density's size, which is 0.49 μB per atom, changes by −0.52% when squeezed and by +0.39% when stretched, so d ln m/d ln V is 0.23. The net moment changes by −0.015 and +0.012 μB per formula unit."]}, "run_times": {"this_property": ["r²SCAN relaxation in a fixed cell, 5 runs (4 atoms, 1,280 k-points, spin-polarised): from 36 s (1 step) to 85 s (3 steps) on 16 vCPUs (Intel Xeon), summing to 4.9 min."]}}